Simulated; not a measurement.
{"formula": "SrCaFe2As2F2", "space_group": "P4mm", "property": "relaxed structure and formation energy", "method": {"name": "r²SCAN", "program": "dft", "known_error": "On compounds other than oxides and halides in our tests, it missed measured formation enthalpies by 0.06 eV per atom and volumes by 1.6% on average. Its competing phases and elements may have used any of our builds. Put on one zero, their energies agreed within 0.13 meV per atom in nine of ten, but about one magnetic run in fifty ended in another state."}, "notes": ["A learned potential took the relaxation's first steps, and DFT finished it. No distortion of lower symmetry was looked for, except any that an order of spins or orbitals brings, so the crystal may be unstable against one.", "The hull is built from a list of measured and predicted phases of these elements, in the same method. Most of those were relaxed by a learned potential and then loosely by DFT, which in a few left the potential's cell as it was.", "In our tests the cohesive energies of 22 transition metals missed by 0.4 eV per atom on average, and a compound carries its elements' errors in proportion.", "A label such as As1 counts that element's sites, in the structure's order.", "Our list of phases has no other structure of this formula, so none was compared.", "Its gap is called direct or indirect in the zone of the magnetic cell, which is twice as large as the crystal's primitive cell and folds its bands.", "In square sheets of Fe in tetrahedra, r²SCAN gives moments that are too large, and often a gap. Real crystals with such sheets are mostly metals, with smaller moments or, as in FeSe and LiFeAs, no magnetic order.", "r²SCAN can choose the wrong magnetic order, or give one to a crystal that really has none."], "caution": "Some of these results are doubtful; see the notes after them.", "values": {"formation_energy_eV_per_atom": -2.016, "energy_above_hull_meV_per_atom": 4, "cohesive_energy_eV_per_atom": 4.6, "band_gap_eV": 0.43, "gap_is_direct": false, "least_direct_gap_eV": 0.48, "density_g_per_cm3": 5.1, "volume_Å3_per_atom": 17.39, "magnetic_order": "antiferromagnetic", "kind_of_order_is_decided_in_this_method": true, "net_moment_μB_per_formula_unit": 0.0, "dimensions_of_bonding": 3, "is_polar": true, "nearest_neighbours_Å": {"Ca–F": 2.35, "Fe–As": 2.44, "Sr–F": 2.47}, "neighbours": {"Sr": "4 F at 2.47 Å and 4 As at 3.27 Å [SrF₄As₄ square antiprism]", "Ca": "4 F at 2.35 Å and 4 As at 3.23 Å [CaF₄As₄ square antiprism]", "Fe": "4 As (2 at 2.44 and 2 at 2.45 Å) and 4 Fe at 2.81 Å [FeAs₄ tetrahedron]", "As1": "4 Fe at 2.44 Å and 4 Ca at 3.23 Å", "As2": "4 Fe at 2.45 Å and 4 Sr at 3.27 Å", "F": "2 Ca at 2.35 Å and 2 Sr at 2.47 Å"}, "shortest_distances_of_other_pairs_Å": {"Ca–Fe": 3.59, "Sr–Fe": 3.67, "Sr–Ca": 3.91, "Sr–Sr": 3.98, "Ca–Ca": 3.98}, "lowest_mixture_of_other_formulas": [{"formula": "CaFeAsF", "space_group": "P4/nmm", "share_of_atoms": 0.5, "formation_energy_eV_per_atom": -2.008, "structure_is_from": "the Materials Project"}, {"formula": "SrFeAsF", "space_group": "P4/nmm", "share_of_atoms": 0.5, "formation_energy_eV_per_atom": -2.033, "structure_is_from": "the Materials Project"}], "energy_above_that_mixture_meV_per_atom": 4}, "structure": {"cell": {"a": 3.978, "c": 8.791}, "sites": [["Sr", "1a", 0, 0, 0], ["Ca", "1b", 0.5, 0.5, 0.3082], ["Fe", "2c", 0.5, 0, 0.6487], ["As", "1a", 0, 0, 0.488], ["As", "1b", 0.5, 0.5, 0.811], ["F", "2c", 0.5, 0, 0.1664]], "relaxed_in": "r²SCAN", "before_relaxation": {"source": "a calculated one from the Open Quantum Materials Database", "space_group": "P4mm", "cell": {"a": 3.911, "c": 8.548}, "sites": [["Sr", "1a", 0, 0, 0], ["Ca", "1b", 0.5, 0.5, 0.3261], ["Fe", "2c", 0.5, 0, 0.6566], ["As", "1a", 0, 0, 0.5114], ["As", "1b", 0.5, 0.5, 0.8046], ["F", "2c", 0.5, 0, 0.1776]]}}, "notes_on_the_results": {"notes": ["Through its 4 As and 4 F, Sr shares faces with 4 Sr, edges with 4 Ca and 4 Fe, and corners with 4 Sr and 8 Fe. Through its 4 As and 4 F, Ca shares faces with 4 Ca, edges with 4 Sr and 4 Fe, and corners with 4 Ca and 8 Fe. Through its 4 As, Fe shares edges with 2 Sr, 2 Ca and 4 Fe, and corners with 4 Sr, 4 Ca and 4 Fe (Fe–As–Fe 109°).", "The formation energy is relative to fcc Sr (ferromagnetic in r²SCAN, unlike the real metal; the moments lower that metal by about 8 meV per Sr atom), fcc Ca, ferromagnetic bcc Fe, black As (not its usual form) and F₂ molecules.", "In its magnetic order, a distortion strains the crystal by up to 1.5%, which is averaged out in the structure that is given."]}, "run_times": {"relaxation_and_ground_state": ["The learned potential PET-OMat, first guess at the structure, which DFT may not use (8 atoms): 9 s on 4 vCPUs (Intel Xeon).", "r²SCAN single point (8 atoms, 64 k-points, spin-polarised): 31 s on 4 vCPUs (AMD EPYC).", "r²SCAN relaxation, 9 runs (spin-polarised): from 21 s (8 atoms, 256 k-points, 6 steps) to 1.8 min (32 atoms, 54 k-points, 8 steps) on 16 vCPUs (AMD EPYC), summing to 8.8 min.", "r²SCAN single point, 17 runs (8 atoms): from 13 s (384 k-points, light settings) to 72 s (384 k-points, spin-polarised, light settings) on 4 vCPUs (AMD EPYC), summing to 9.6 min.", "r²SCAN single point, 18 runs (spin-polarised): from 12 s (16 atoms, 196 k-points, light settings) to 59 s (32 atoms, 100 k-points, light settings) on 16 vCPUs (AMD EPYC), summing to 7.0 min.", "r²SCAN single point with band energies, 3 runs (16 atoms, 147 k-points, spin-polarised): from 29 s (bands at 15 k-points) to 48 s (bands at 35 k-points) on 16 vCPUs (AMD EPYC), summing to 2.0 min.", "Together these used 5.4 vCPU-hours."]}}